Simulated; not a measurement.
{"formula": "LuNbO4", "space_group": "I4_1/a", "property": "electronic permittivity and Born charges", "method": {"name": "HSE06 perturbation theory, with the ions held, on the structure from r²SCAN", "program": "dft", "known_error": "In our tests of HSE06 on 19 crystals without moments, the electronic permittivity was typically 2% from the measured one, and at worst 35% too low."}, "notes": ["The indices and the reflectance, at normal incidence, hold well below the gap and above the vibrations, and the polarisability is by Clausius and Mossotti's relation. A single permittivity is a mean over directions, and the single index and the reflectance follow from the mean electronic permittivity. The principal indices are listed lowest first, and the birefringence is their spread.", "Tensors have x along a and y in the plane of a and b, and a Born tensor is that of the atom at its site's listed position, with a row for each direction of the field.", "The structure's stability wasn't tested in HSE06.", "The remaining notes are on the crystal's structure and ground state.", "In a wide-gap oxide of Ti, V, Nb, Ta, Mo or W, the gap in r²SCAN is typically 0 to 15% below the measured edge of absorption, by our tests."], "structure": {"origin_choice": 2, "cell": {"a": 5.134, "c": 10.816}, "sites": [["Lu", "4a", 0, 0.25, 0.125], ["Nb", "4b", 0, 0.25, 0.625], ["O", "16f", 0.1828, 0.0024, 0.2845]], "relaxed_in": "r²SCAN", "starting_structure": "a guess, made by putting other elements into another crystal's structure, and relaxing or resizing it with learned potentials"}, "values": {"electronic_permittivity": 4.28, "refractive_index": 2.07, "principal_refractive_indices": [2.025, 2.09, 2.09], "birefringence": 0.065, "reflectance_below_the_gap": 0.121, "electronic_polarisability_Å3_per_formula_unit": 8.89, "electronic_permittivity_tensor": [[4.37, 0, 0], [0, 4.37, 0], [0, 0, 4.1]], "born_charges_e": [{"site": "Lu", "mean": 4.2, "tensor": [[4.36, 0.25, 0], [-0.25, 4.36, 0], [0, 0, 3.88]]}, {"site": "Nb", "mean": 5.51, "tensor": [[5.63, -0.3, 0], [0.3, 5.63, 0], [0, 0, 5.28]]}, {"site": "O", "mean": -2.43, "tensor": [[-2.31, -0.85, 0.53], [-0.87, -2.69, 0.67], [0.41, 0.76, -2.29]]}]}, "ground_state": {"method": "r²SCAN", "program": "dft", "energy_above_hull_meV_per_atom": 0, "magnetic_order": "none"}, "run_times": {"this_property": ["HSE06 single point (12 atoms, 16 k-points): 10 s on 16 vCPUs (AMD EPYC).", "HSE06 DFPT permittivity and Born charges with their ground state (12 atoms, 16 k-points): 1.9 min on 16 vCPUs (AMD EPYC).", "Together these used 33 vCPU-minutes."]}}